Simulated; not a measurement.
{"formula": "C18H8Cl4O2", "space_group": "C2/c", "property": "refractive index and optical absorption", "method": {"name": "r²SCAN+rVV10 by independent particles, moved to HSE06's gap, without excitons, local fields, phonons or spin–orbit coupling", "program": "dft", "known_error": "In our tests on three crystals of molecules or rare-gas atoms the refractive index was 6 to 9% too high, partly because their relaxed cells are denser than the measured ones."}, "notes": ["Local fields, which are strong in a molecule or a molecular ion, would lower the index most along its bonds, and can halve the birefringence, though they hardly changed a carbonate's.", "The onsets rest on HSE06's gap, which is too narrow in such crystals, and leave out excitons, which lower a real edge and so take back much of that error, or reverse it. In our two tests, that gap lay 0.3 and 0.4 eV above the measured edge of absorption.", "Coordinates of k are in the reciprocal axes of the conventional cell.", "The remaining notes are on the crystal's structure and ground state.", "In a crystal of molecules, the gap in r²SCAN+rVV10 was typically 35 to 45% narrower than by G₀W₀ in our tests."], "caution": "Some of these results are doubtful; see the notes after them.", "structure": {"cell": {"a": 15.648, "b": 8.637, "c": 13.162, "beta": 120.66}, "sites": [["C", "8f", 0.0451, 0.0752, 0.3472], ["C", "8f", 0.0705, 0.059, 0.2474], ["C", "8f", 0.0738, 0.3131, 0.4821], ["C", "8f", 0.0816, 0.2357, 0.395], ["C", "8f", 0.115, 0.4606, 0.5144], ["C", "8f", 0.1297, 0.3054, 0.3417], ["C", "8f", 0.1312, 0.2026, 0.2545], ["C", "8f", 0.1615, 0.469, 0.9596], ["C", "8f", 0.1695, 0.4539, 0.3724], ["H", "8f", 0.0381, 0.2595, 0.5253], ["H", "8f", 0.112, 0.4772, 0.0841], ["H", "8f", 0.1924, 0.3541, 0.9871], ["H", "8f", 0.207, 0.5051, 0.3304], ["O", "8f", 0.1698, 0.2237, 0.1959], ["Cl", "8f", 0.0918, 0.0622, 0.962], ["Cl", "8f", 0.1293, 0.1107, 0.7441]], "relaxed_in": "r²SCAN+rVV10", "starting_structure": "a measured one from the Crystallography Open Database"}, "values": {"refractive_index_at_long_wavelengths": 1.82, "electronic_permittivity": 3.29, "refractive_index_at_589_nm": 1.86, "refractive_index_at_589_nm_by_polarisation": {"at 45° from a": 1.67, "along b": 1.91, "at 15° from c": 1.99}, "birefringence_at_long_wavelengths": 0.288, "birefringence_at_589_nm": 0.325, "abbe_number": 23, "onset_of_direct_absorption_at_1_per_μm_eV": 4.0, "onset_above_band_gap_eV": 0.29, "onset_of_direct_absorption_at_10_per_μm_eV": 4.55, "direct_absorption_at_589_nm_per_μm": 0, "efficiency_of_an_ideal_solar_cell_0.5_μm_thick_by_direct_absorption_percent": 0.0}, "ground_state": {"method": "r²SCAN+rVV10", "program": "dft", "energy_above_hull_meV_per_atom": 300, "magnetic_order": "none"}, "notes_on_the_results": {"notes": ["Every transition is moved up by 1.17 eV, which makes the least direct gap 3.91 eV, as in HSE06. The band gap in HSE06 is 3.71 eV, and without phonons nothing is absorbed between the two.", "The transition across r²SCAN+rVV10's least direct gap, at a point near k = (0.7, 0.05, −0.1), is forbidden or nearly so: its Kane energy 2|p|²/m is under 0.01 eV. The first transition at that point whose mean Kane energy is 1 eV or more lies 1.12 eV higher.", "Some polarisation reaches 1 per μm at 3.97 eV, but from 4.16 to 4.34 eV none does, and only at 4.48 eV do they all. The first polarisation lies along b and the last along b, 0° apart. In between, the strongest absorption falls back to 0.06 per μm, at 4.26 eV.", "Up to 11 eV, the mean ε₂, smoothed by 0.1 eV, has peaks of 4.0 at 5.0 eV, 3.4 at 6.2 eV and 2.1 at 7.6 eV.", "A weaker band lies below the main absorption, and the onset at 1 per μm may be either's.", "The remaining notes are on the crystal's structure and ground state.", "Its volume ends 5% smaller than in the measured structure from which it began. The calculation leaves out thermal and zero-point expansion."]}, "run_times": {"this_property": ["HSE06 single point with band energies (64 atoms, 12 k-points, bands at 6 k-points): 70 s on 32 vCPUs (Intel Xeon).", "r²SCAN+rVV10 single point with independent-particle optics (64 atoms, 30 k-points, 292 bands, k·p interpolation between the k-points): 98 s on 16 vCPUs (Intel Xeon).", "r²SCAN+rVV10 single point with independent-particle optics (64 atoms, 30 k-points, 1 k-point for the optics, 95 empty bands): 21 s on 16 vCPUs (AMD EPYC).", "Together these used 69 vCPU-minutes."]}}